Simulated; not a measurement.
{"formula": "Zr4AlSnN2", "space_group": "P-6m2", "property": "electric field gradients and quadrupole couplings", "method": {"name": "r²SCAN", "program": "dft", "known_error": "In our tests on 74 crystals, 83 quadrupole couplings of various elements lay typically 10% from the measured ones, and within 25% four times in five, though small ones can be far off."}, "notes": ["The gradients are for atoms at rest. Vzz is the tensor's principal value of largest size. A coupling is the size of eQVzz/h, for the isotope's tabulated quadrupole moment Q (Stone, IAEA, INDC(NDS)-0833, 2021). A site's number counts its element's sites in the structure's order.", "Spin–orbit coupling is left out, which can move the gradients at and beside Sn. In our tests it moved some heavy elements' by next to nothing, and Bi's in Bi₂Se₃ by over half.", "At Zr1, Zr2, Sn and N, a coarser mesh of k-points may change the gradient by up to a quarter, or by 0.04 × 10²¹ V/m² where it is small."], "values": {"sites": {"Zr1": {"Vzz_1e21_V_per_m2": 1.76, "asymmetry": 0.0, "isotope": "91Zr", "quadrupole_coupling_size_MHz": 7.48, "highest_NQR_line_MHz": 2.25}, "Zr2": {"Vzz_1e21_V_per_m2": 2.99, "asymmetry": 0.0, "isotope": "91Zr", "quadrupole_coupling_size_MHz": 12.7, "highest_NQR_line_MHz": 3.82}, "Al": {"Vzz_1e21_V_per_m2": -4.95, "asymmetry": 0.0, "Vzz_axis": "along c", "isotope": "27Al", "quadrupole_coupling_size_MHz": 17.5, "highest_NQR_line_MHz": 5.26}, "Sn": {"Vzz_1e21_V_per_m2": -27.9, "asymmetry": 0.0}, "N": {"Vzz_1e21_V_per_m2": -0.12, "asymmetry": 0.0, "isotope": "14N", "quadrupole_coupling_size_MHz": 0.059, "highest_NQR_line_MHz": 0.044}}}, "structure": {"cell": {"a": 3.269, "c": 14.537}, "sites": [["Zr", "2g", 0, 0, 0.3345], ["Zr", "2h", "1/3", "2/3", 0.1592], ["Al", "1a", 0, 0, 0], ["Sn", "1d", "1/3", "2/3", 0.5], ["N", "2i", "2/3", "1/3", 0.2455]], "relaxed_in": "r²SCAN", "starting_structure": "a calculated one from the Open Quantum Materials Database"}, "ground_state": {"method": "r²SCAN", "program": "dft", "energy_above_hull_meV_per_atom": 91, "magnetic_order": "none"}, "notes_on_the_results": {"notes": ["By Löwdin's projections, Al's p orbital along the axis of Vzz holds 1.03 electrons, and the two across it 0.65 each on average. These counts move charge from anions to cations, so they compare only between sites with like neighbours, and to about 0.03 electron. In our tests such counts followed large changes of a gradient, but not always those of about 10%."]}, "run_times": {"this_property": ["r²SCAN single point with electric field gradients (8 atoms, 3,750 k-points): 19 s on 16 vCPUs (AMD EPYC).", "r²SCAN single point with electric field gradients (8 atoms, 1,805 k-points): 28 s on 4 vCPUs (AMD EPYC).", "r²SCAN single point (8 atoms, 900 k-points): 24 s on 4 vCPUs (AMD EPYC).", "Together these used 8.5 vCPU-minutes."]}}